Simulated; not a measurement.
{"formula": "Ca3CoNb2O9", "space_group": "P2_1/c", "property": "orbital make-up of the electronic states", "method": {"name": "r²SCAN+U (U = 2.3 eV on Co), with Löwdin's projections of the states", "program": "our DFT code", "known_error": "In our tests on eleven compounds of Cr to Ni, VASP's U, which acts on other orbitals than our DFT code's, gave the d states 1 to 9 points more of the valence edge, in one made the lowest empty state another band's, and moved the d states' centre up by up to 0.4 eV and the anion's p down by up to 0.6 in the five where those were compared, while another choice of orbitals often changes a share by 10 to 60% of itself."}, "notes": ["Our DFT code projects the states on free atoms' orbitals, made orthogonal by Löwdin's method, and our own script averages over energy, so counts and shares are approximate.", "A shell's centre is the mean energy of the middle 80% of its filled states, over all its element's atoms, and its marks are the means around their 10% and 90% points. Its count includes its share of the bonds, so a formally empty shell has one too.", "What a shell has below the lowest energy that is counted, as in the 2s bands of N, O and F, is left out, so its count can be short.", "Energies are from the valence-band top, and states are counted down to −12 eV. A shell may have gaps between its marks, so its centre is a mean and needn't be a level. Weight in a distant band can pull a mark far out, and the centre too.", "The U lowers the filled states of the shell that it acts on and raises the empty ones, so these figures depend on its size.", "The shares of the highest filled and the lowest empty state are means over any states that are degenerate with them. Those within 0.3 eV can differ, since a flatter band nearby can outweigh that state.", "The rest of the states lies in shells that aren't named, such as most elements' outer s, or in no orbital, as between the atoms. Most metals' empty p shells aren't projected on, so their neighbours' counts and shares take in part of that weight.", "The empty d shell of Ca is projected on for the shares, and not for the counts.", "The d shell of Ca is wide enough to take in part of the neighbours' states, so its weight in the filled states can be too high.", "The remaining notes are on the crystal's structure and ground state.", "In our tests on oxides, the gap in r²SCAN with a U missed measured ones by 0.5 eV on average, and was about as often too wide as too narrow.", "r²SCAN+U can choose the wrong magnetic order, or give one to a crystal that really has none."], "caution": "The crystal's structure or ground state is in some doubt; see the notes after the results.", "structure": {"cell": {"a": 9.61, "b": 5.442, "c": 16.605, "beta": 124.26}, "sites": [["Ca", "4e", 0.0484, 0.0154, 0.3998], ["Ca", "4e", 0.2858, 0.5068, 0.772], ["Ca", "4e", 0.3774, 0.0187, 0.0676], ["Co", "2a", 0, 0, 0], ["Co", "2d", 0.5, 0, 0.5], ["Nb", "4e", 0.1754, 0.5039, 0.3393], ["Nb", "4e", 0.3277, 0.5109, 0.1603], ["O", "4e", 0.045, 0.7049, 0.7492], ["O", "4e", 0.1077, 0.5966, 0.4241], ["O", "4e", 0.16, 0.1891, 0.5537], ["O", "4e", 0.188, 0.7019, 0.6196], ["O", "4e", 0.2291, 0.0898, 0.7387], ["O", "4e", 0.2788, 0.2053, 0.4116], ["O", "4e", 0.3782, 0.6922, 0.4093], ["O", "4e", 0.4356, 0.6006, 0.0963], ["O", "4e", 0.4853, 0.2088, 0.2193]], "relaxed_in": "r²SCAN+U (U = 2.3 eV on Co)", "starting_structure": "a calculated one from the Materials Project"}, "values": {"filled_shells": {"Co 3d": {"electrons_per_atom": 7.2, "centre_eV": -2.43, "lower_mark_eV": -5.1, "upper_mark_eV": -0.1}, "Nb 4d": {"electrons_per_atom": 2.6, "centre_eV": -4.23, "lower_mark_eV": -5.4, "upper_mark_eV": -2.5}, "O 2p": {"electrons_per_atom": 5.1, "centre_eV": -2.77, "lower_mark_eV": -4.9, "upper_mark_eV": -1.2}}, "shares_within_0.3_eV_of_the_valence_band_top_percent": {"Co 3d": 68, "O 2p": 28, "Nb 4d": 2, "Ca 3d": 1, "the rest": 1}, "shares_within_0.3_eV_of_the_conduction_band_bottom_percent": {"Nb 4d": 63, "O 2p": 16, "Co 3d": 14, "Ca 3d": 4, "the rest": 4}, "shares_of_the_highest_filled_state_percent": {"Co 3d": 61, "O 2p": 37, "Ca 3d": 1, "Nb 4d": 1, "the rest": 1}, "shares_of_the_lowest_empty_state_percent": {"Nb 4d": 62, "Co 3d": 17, "O 2p": 13, "Ca 3d": 2, "the rest": 6}}, "ground_state": {"method": "r²SCAN+U", "program": "our DFT code", "energy_above_hull_meV_per_atom": 0, "magnetic_order": "antiferromagnetic"}, "notes_on_the_results": {"notes": ["The remaining notes are on the crystal's structure and ground state.", "The electrons with a U may settle in several states, and this is the lowest that a search found in this cell."]}, "run_times": {"this_property": ["Our DFT code, r²SCAN+U single point with density of states, 2 runs (60 atoms, 45 k-points, 240-point k-mesh for the density of states, spin-polarised): 13 to 28 min each on 16 vCPUs.", "Of these, the runs added for the analysis of the shells (methods run: r²SCAN+U) used 7.4 vCPU-hours.", "Of these, the runs added for the analysis of the band edges (methods run: r²SCAN+U) used 3.5 vCPU-hours.", "A calculation may also rest on runs that weren't added for it."]}}